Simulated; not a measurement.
{"formula": "ZrB2", "space_group": "P6/mmm", "property": "an error bar on a formation energy", "method": {"name": "BEEF-vdW's ensemble, starting from the crystal as relaxed in r²SCAN", "program": "VASP 6.6.1", "settings": {"compare": "elements"}, "run_in": "BEEF-vdW", "as_run": ["Energies in BEEF-vdW, by VASP. Each spread is one standard deviation over its ensemble of functionals, with the structures and densities held.", "The crystal was relaxed again in BEEF-vdW, without spin, as its ground state had no moments, and its volume stayed as it was."], "by_quantity": ["formation energy: BEEF-vdW, with its ensemble's spread"], "in_general": "The crystal, its elements and competing phases are relaxed in BEEF-vdW, a trained functional with an ensemble of variants (Wellendorff et al., 2012). Of our 124 nonmagnetic compounds, 65% had a measured enthalpy within one spread. BEEF-vdW's formation enthalpies were 0.18 eV per atom too shallow for insulators, 0.12 for carbides, nitrides and borides, and about right for intermetallics. The spread misses errors that all variants share, as in NiO. VASP gives the energies, their parts, forces and stresses, and ASE makes the ensemble's members from the parts. Our own scripts step the structures to their minima, take differences between phases, and work out the members' spread and shares."}, "notes": ["Energies in BEEF-vdW, by VASP. Each spread is one standard deviation over its ensemble of functionals, with the structures and densities held.", "It wasn't set against any competing phase."], "structure": {"cell": {"a": 3.168, "c": 3.551}, "sites": [["Zr", "1a", 0, 0, 0], ["B", "2d", "1/3", "2/3", 0.5]], "relaxed_in": "r²SCAN", "starting_structure": "a measured one from the Crystallography Open Database"}, "values": {"formation_energy_in_BEEF-vdW_in_eV_per_atom": -1.021, "spread_of_the_formation_energy_over_BEEF-vdW's_ensemble_in_eV_per_atom": 0.105}, "notes_on_the_results": {"notes": ["The crystal was relaxed again in BEEF-vdW, without spin, as its ground state had no moments, and its volume stayed as it was.", "Formation energy: −1.021 eV per atom, with a spread of 0.105, from hcp Zr (space group P6_3/mmc) and α-rhombohedral B (space group R-3m)."], "on_the_method": {"uncertainty_of_the_calculation": {"formation energy": "0.1 eV per atom"}}}, "run_times": {"this_calculation": ["VASP, BEEF-vdW single point (3 atoms, 180 k-points, light settings): 11 s on 16 vCPUs (AMD EPYC).", "The learned potential PET-OMat, finite-difference Hessian to precondition DFT's relaxation, 2 runs (3 atoms): 11 to 14 s each on 4 vCPUs (AMD EPYC).", "VASP, BEEF-vdW relaxation, 2 runs (3 atoms, 3 steps): 42 s (900 k-points) and 67 s (4,335 k-points) on 16 vCPUs.", "VASP, BEEF-vdW single point with its error ensemble, 3 runs: from 27 s (2 atoms, 3,179 k-points) to 36 s (12 atoms, 6×6×6 k-mesh) on 16 vCPUs, summing to 91 s.", "Together these used 58 vCPU-minutes."]}}